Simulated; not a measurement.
{"formula": "Ca11Si4O18S", "space_group": "I4/mmm", "property": "infrared spectrum", "method": {"name": "r²SCAN, from the harmonic vibrations at Γ and the Born charges", "program": "dft", "known_error": "In our tests of r²SCAN on 200 measured infrared and Raman lines of 41 crystals, half of the frequencies were within 1.6% and nine in ten within 7%, soft ones worst, but no intensity was compared with a measurement."}, "notes": ["By symmetry, the optical modes are 7A1g + 7B1g + 6B2g + 10Eg, seen in Raman spectra alone; 9A2u + 16Eu, seen in infrared spectra alone; and 3A1u + 5A2g + 5B1u + 5B2u, seen in neither.", "Only a few kinds of bond are examined in naming a mode's motion, so it may also stretch others.", "The lines are at their harmonic, transverse frequencies, and a negative one is imaginary. Stability away from Γ wasn't calculated. Intensities are areas, averaged over directions and for a mole of the formula as it's written. A relative one has the largest as 100, and is null where symmetry forbids the line. Brackets give the direction of the field that is absorbed. Only the main shares of the kinetic energy are given.", "The remaining notes are on the crystal's structure and ground state.", "A measured crystal that otherwise matches it is reported with a distortion to a lower symmetry, which the calculated one lacks.", "The gap in r²SCAN is typically 20 to 30% too narrow, by our tests."], "caution": "Some of these results are doubtful; see the notes after them.", "structure": {"cell": {"a": 10.425, "c": 8.829}, "sites": [["Ca", "2a", 0, 0, 0], ["Ca", "4c", 0, 0.5, 0], ["Ca", "16n", 0, 0.2492, 0.3011], ["Si", "8h", 0.2107, 0.2107, 0], ["O", "4d", 0, 0.5, 0.25], ["O", "16l", 0.1813, 0.3642, 0], ["O", "16m", 0.1446, 0.1446, 0.149], ["S", "2b", 0, 0, 0.5]], "relaxed_in": "r²SCAN", "starting_structure": "a measured one from the Crystallography Open Database"}, "values": {"infrared_active_lines": 25, "strongest_line_cm-1": null, "as_calculated_for_the_unstable_structure": {"strongest_line_cm-1": 906, "its_intensity_km_per_mol": 6699, "total_intensity_km_per_mol": 23018, "highest_polar_longitudinal_frequency_cm-1": 985, "lines": [{"frequency_cm-1": -62, "symmetry": "Eg", "relative_intensity": null, "raman_active": true, "kinetic_energy": "O 51%, Ca 46%"}, {"frequency_cm-1": 48, "symmetry": "Eu (⊥ c)", "relative_intensity": 38, "raman_active": false, "kinetic_energy": "Ca 56%, O 35%"}, {"frequency_cm-1": 49, "symmetry": "B2u", "relative_intensity": null, "raman_active": false, "kinetic_energy": "Ca 91%"}, {"frequency_cm-1": 61, "symmetry": "B1g", "relative_intensity": null, "raman_active": true, "kinetic_energy": "Ca 100%"}, {"frequency_cm-1": 81, "symmetry": "A2u (∥ c)", "relative_intensity": 6, "raman_active": false, "kinetic_energy": "Ca 85%"}, {"frequency_cm-1": 88, "symmetry": "Eg", "relative_intensity": null, "raman_active": true, "kinetic_energy": "Ca 70%, O 27%"}, {"frequency_cm-1": 116, "symmetry": "Eu (⊥ c)", "relative_intensity": 0, "raman_active": false, "kinetic_energy": "O 46%, Ca 45%"}, {"frequency_cm-1": 127, "symmetry": "B1u", "relative_intensity": null, "raman_active": false, "kinetic_energy": "O 87%", "motion": "turns SiO₄ groups"}, {"frequency_cm-1": 143, "symmetry": "A2u (∥ c)", "relative_intensity": 2, "raman_active": false, "kinetic_energy": "S 59%, Ca 41%"}, {"frequency_cm-1": 149, "symmetry": "A2g", "relative_intensity": null, "raman_active": false, "kinetic_energy": "Ca 80%, O 18%"}, {"frequency_cm-1": 157, "symmetry": "B2u", "relative_intensity": null, "raman_active": false, "kinetic_energy": "Ca 69%, O 31%"}, {"frequency_cm-1": 167, "symmetry": "Eg", "relative_intensity": null, "raman_active": true, "kinetic_energy": "O 50%, Ca 41%"}, {"frequency_cm-1": 169, "symmetry": "Eu (⊥ c)", "relative_intensity": 1, "raman_active": false, "kinetic_energy": "S 67%, O 19%"}, {"frequency_cm-1": 171, "symmetry": "B2g", "relative_intensity": null, "raman_active": true, "kinetic_energy": "O 72%, Si 27%", "motion": "shifts SiO₄ groups"}, {"frequency_cm-1": 178, "symmetry": "A1u", "relative_intensity": null, "raman_active": false, "kinetic_energy": "Ca 76%, O 24%"}, {"frequency_cm-1": 184, "symmetry": "Eu (⊥ c)", "relative_intensity": 0, "raman_active": false, "kinetic_energy": "Ca 77%"}, {"frequency_cm-1": 190, "symmetry": "A2u (∥ c)", "relative_intensity": 2, "raman_active": false, "kinetic_energy": "Ca 67%, S 17%"}, {"frequency_cm-1": 195, "symmetry": "B1g", "relative_intensity": null, "raman_active": true, "kinetic_energy": "Ca 50%, O 43%"}, {"frequency_cm-1": 196, "symmetry": "Eg", "relative_intensity": null, "raman_active": true, "kinetic_energy": "O 68%, Ca 30%"}, {"frequency_cm-1": 197, "symmetry": "Eu (⊥ c)", "relative_intensity": 0, "raman_active": false, "kinetic_energy": "Ca 82%"}, {"frequency_cm-1": 203, "symmetry": "A1g", "relative_intensity": null, "raman_active": true, "kinetic_energy": "Ca 95%"}, {"frequency_cm-1": 204, "symmetry": "B1u", "relative_intensity": null, "raman_active": false, "kinetic_energy": "O 68%, Si 30%", "motion": "shifts SiO₄ groups"}, {"frequency_cm-1": 220, "symmetry": "A2u (∥ c)", "relative_intensity": 4, "raman_active": false, "kinetic_energy": "O 54%, Ca 32%"}, {"frequency_cm-1": 226, "symmetry": "Eu (⊥ c)", "relative_intensity": 9, "raman_active": false, "kinetic_energy": "Ca 62%, O 30%"}, {"frequency_cm-1": 229, "symmetry": "A2g", "relative_intensity": null, "raman_active": false, "kinetic_energy": "O 92%", "motion": "turns SiO₄ groups"}, {"frequency_cm-1": 229, "symmetry": "B1u", "relative_intensity": null, "raman_active": false, "kinetic_energy": "Ca 85%"}, {"frequency_cm-1": 234, "symmetry": "A1g", "relative_intensity": null, "raman_active": true, "kinetic_energy": "O 50%, Si 32%, Ca 18%", "motion": "shifts SiO₄ groups"}, {"frequency_cm-1": 254, "symmetry": "A2u (∥ c)", "relative_intensity": 3, "raman_active": false, "kinetic_energy": "O 69%, Ca 25%", "motion": "turns SiO₄ groups"}, {"frequency_cm-1": 259, "symmetry": "B1g", "relative_intensity": null, "raman_active": true, "kinetic_energy": "O 76%, Si 20%"}, {"frequency_cm-1": 259, "symmetry": "Eg", "relative_intensity": null, "raman_active": true, "kinetic_energy": "Ca 50%, O 46%"}, {"frequency_cm-1": 260, "symmetry": "Eu (⊥ c)", "relative_intensity": 22, "raman_active": false, "kinetic_energy": "O 48%, Ca 37%"}, {"frequency_cm-1": 260, "symmetry": "A2g", "relative_intensity": null, "raman_active": false, "kinetic_energy": "O 58%, Si 25%, Ca 17%", "motion": "shifts SiO₄ groups"}, {"frequency_cm-1": 269, "symmetry": "A1u", "relative_intensity": null, "raman_active": false, "kinetic_energy": "O 81%, Ca 19%", "motion": "turns SiO₄ groups"}, {"frequency_cm-1": 275, "symmetry": "Eu (⊥ c)", "relative_intensity": 0, "raman_active": false, "kinetic_energy": "O 56%, Ca 38%"}, {"frequency_cm-1": 281, "symmetry": "Eg", "relative_intensity": null, "raman_active": true, "kinetic_energy": "O 47%, Ca 41%"}, {"frequency_cm-1": 291, "symmetry": "A1g", "relative_intensity": null, "raman_active": true, "kinetic_energy": "Ca 71%, O 26%"}, {"frequency_cm-1": 293, "symmetry": "B2g", "relative_intensity": null, "raman_active": true, "kinetic_energy": "Ca 92%"}, {"frequency_cm-1": 314, "symmetry": "Eg", "relative_intensity": null, "raman_active": true, "kinetic_energy": "O 82%", "motion": "turns SiO₄ groups"}, {"frequency_cm-1": 315, "symmetry": "B2u", "relative_intensity": null, "raman_active": false, "kinetic_energy": "O 53%, Ca 47%"}, {"frequency_cm-1": 316, "symmetry": "A2u (∥ c)", "relative_intensity": 28, "raman_active": false, "kinetic_energy": "Ca 77%, O 20%"}, {"frequency_cm-1": 322, "symmetry": "Eu (⊥ c)", "relative_intensity": 30, "raman_active": false, "kinetic_energy": "O 45%, Ca 39%, Si 15%"}, {"frequency_cm-1": 341, "symmetry": "Eu (⊥ c)", "relative_intensity": 2, "raman_active": false, "kinetic_energy": "Ca 75%, O 21%"}, {"frequency_cm-1": 353, "symmetry": "B1g", "relative_intensity": null, "raman_active": true, "kinetic_energy": "Ca 44%, O 43%"}, {"frequency_cm-1": 366, "symmetry": "B2u", "relative_intensity": null, "raman_active": false, "kinetic_energy": "Ca 82%, O 18%"}, {"frequency_cm-1": 373, "symmetry": "B2g", "relative_intensity": null, "raman_active": true, "kinetic_energy": "O 94%", "motion": "bends SiO₄ groups"}, {"frequency_cm-1": 384, "symmetry": "Eu (⊥ c)", "relative_intensity": 3, "raman_active": false, "kinetic_energy": "O 85%", "motion": "bends SiO₄ groups"}, {"frequency_cm-1": 412, "symmetry": "A1u", "relative_intensity": null, "raman_active": false, "kinetic_energy": "O 95%", "motion": "bends SiO₄ groups"}, {"frequency_cm-1": 428, "symmetry": "A1g", "relative_intensity": null, "raman_active": true, "kinetic_energy": "O 88%", "motion": "bends SiO₄ groups"}, {"frequency_cm-1": 433, "symmetry": "Eg", "relative_intensity": null, "raman_active": true, "kinetic_energy": "O 95%", "motion": "bends SiO₄ groups"}, {"frequency_cm-1": 488, "symmetry": "B1u", "relative_intensity": null, "raman_active": false, "kinetic_energy": "O 72%, Si 26%", "motion": "bends SiO₄ groups"}, {"frequency_cm-1": 491, "symmetry": "A2u (∥ c)", "relative_intensity": 18, "raman_active": false, "kinetic_energy": "O 67%, Si 27%", "motion": "bends SiO₄ groups"}, {"frequency_cm-1": 500, "symmetry": "B2u", "relative_intensity": null, "raman_active": false, "kinetic_energy": "O 89%", "motion": "bends SiO₄ groups"}, {"frequency_cm-1": 508, "symmetry": "B2g", "relative_intensity": null, "raman_active": true, "kinetic_energy": "O 71%, Si 29%", "motion": "bends SiO₄ groups"}, {"frequency_cm-1": 513, "symmetry": "Eu (⊥ c)", "relative_intensity": 10, "raman_active": false, "kinetic_energy": "O 66%, Si 27%", "motion": "bends SiO₄ groups"}, {"frequency_cm-1": 515, "symmetry": "A2g", "relative_intensity": null, "raman_active": false, "kinetic_energy": "O 76%, Si 21%", "motion": "bends SiO₄ groups"}, {"frequency_cm-1": 528, "symmetry": "A2u (∥ c)", "relative_intensity": 8, "raman_active": false, "kinetic_energy": "O 81%, Ca 17%"}, {"frequency_cm-1": 530, "symmetry": "Eg", "relative_intensity": null, "raman_active": true, "kinetic_energy": "O 80%, Si 16%", "motion": "bends SiO₄ groups"}, {"frequency_cm-1": 551, "symmetry": "B1g", "relative_intensity": null, "raman_active": true, "kinetic_energy": "O 80%, Si 19%", "motion": "bends SiO₄ groups"}, {"frequency_cm-1": 552, "symmetry": "Eu (⊥ c)", "relative_intensity": 6, "raman_active": false, "kinetic_energy": "O 80%, Si 17%", "motion": "bends SiO₄ groups"}, {"frequency_cm-1": 555, "symmetry": "A1g", "relative_intensity": null, "raman_active": true, "kinetic_energy": "O 75%, Si 21%", "motion": "bends SiO₄ groups"}, {"frequency_cm-1": 582, "symmetry": "B1g", "relative_intensity": null, "raman_active": true, "kinetic_energy": "O 97%"}, {"frequency_cm-1": 852, "symmetry": "B2g", "relative_intensity": null, "raman_active": true, "kinetic_energy": "O 97%", "motion": "stretches Si–O symmetrically"}, {"frequency_cm-1": 857, "symmetry": "Eu (⊥ c)", "relative_intensity": 0, "raman_active": false, "kinetic_energy": "O 99%", "motion": "stretches Si–O symmetrically"}, {"frequency_cm-1": 859, "symmetry": "A1g", "relative_intensity": null, "raman_active": true, "kinetic_energy": "O 97%", "motion": "stretches Si–O symmetrically"}, {"frequency_cm-1": 869, "symmetry": "B1u", "relative_intensity": null, "raman_active": false, "kinetic_energy": "O 57%, Si 43%", "motion": "stretches Si–O antisymmetrically"}, {"frequency_cm-1": 897, "symmetry": "B2g", "relative_intensity": null, "raman_active": true, "kinetic_energy": "O 58%, Si 42%", "motion": "stretches Si–O antisymmetrically"}, {"frequency_cm-1": 904, "symmetry": "Eg", "relative_intensity": null, "raman_active": true, "kinetic_energy": "O 55%, Si 45%", "motion": "stretches Si–O antisymmetrically"}, {"frequency_cm-1": 906, "symmetry": "Eu (⊥ c)", "relative_intensity": 100, "raman_active": false, "kinetic_energy": "O 55%, Si 45%", "motion": "stretches Si–O antisymmetrically"}, {"frequency_cm-1": 911, "symmetry": "A2g", "relative_intensity": null, "raman_active": false, "kinetic_energy": "O 56%, Si 44%", "motion": "stretches Si–O antisymmetrically"}, {"frequency_cm-1": 912, "symmetry": "A2u (∥ c)", "relative_intensity": 50, "raman_active": false, "kinetic_energy": "O 58%, Si 41%", "motion": "stretches Si–O antisymmetrically"}, {"frequency_cm-1": 939, "symmetry": "A1g", "relative_intensity": null, "raman_active": true, "kinetic_energy": "O 61%, Si 39%", "motion": "stretches Si–O antisymmetrically"}, {"frequency_cm-1": 951, "symmetry": "Eu (⊥ c)", "relative_intensity": 0, "raman_active": false, "kinetic_energy": "O 58%, Si 42%", "motion": "stretches Si–O antisymmetrically"}, {"frequency_cm-1": 969, "symmetry": "B1g", "relative_intensity": null, "raman_active": true, "kinetic_energy": "O 60%, Si 40%", "motion": "stretches Si–O antisymmetrically"}]}}, "ground_state": {"method": "r²SCAN", "program": "dft", "energy_above_hull_meV_per_atom": 21, "magnetic_order": "none"}, "notes_on_the_results": {"notes": ["No line or strength counts as a value, since the structure is unstable.", "The Born charges, as means over directions and each element's atoms, are 2.39 for Ca, 3.06 for Si, −2.03 for O and −1.98 for S. A line's dipole needn't follow from the mean Born charges, since their principal values run from −2.65 to −1.64 for O.", "An imaginary frequency means that in r²SCAN the crystal would distort along that vibration. Moving the atoms along the vibration at 62i cm⁻¹ would lower the space group to C2/m, or further, depending on how its components are combined.", "The polar mode at 48 cm⁻¹ is so soft that a small error in the forces would move it far.", "The remaining notes are on the crystal's structure and ground state.", "The crystal's relaxation began in space group I-4m2 with 34 atoms in the primitive cell, and ended within 0.03 Å of the higher symmetry of space group I4/mmm."]}, "run_times": {"this_property": ["r²SCAN DFPT Γ-point phonons, permittivity and Born charges with their ground state (34 atoms, 3×3×3 k-mesh, further k-points of its own for the field's response): 97 s on 16 vCPUs (AMD EPYC)."]}}